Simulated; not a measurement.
{"formula": "La2Ni5Cu12", "space_group": "R-3m", "property": "electric field gradients and quadrupole couplings", "method": {"name": "r²SCAN", "program": "our DFT code", "known_error": "In our tests on 74 crystals, none a known magnet or with a U, 83 quadrupole couplings lay typically 10% from the measured ones, but small ones can be far off, and in four salts with nearly degenerate d orbitals Fe's Mössbauer splittings were mostly 1.6 to 3 times too large."}, "notes": ["The gradients are for atoms at rest. Vzz is the tensor's principal value of largest size. A coupling is the size of eQVzz/h, for the isotope's tabulated quadrupole moment Q (Stone, IAEA, INDC(NDS)-0833, 2021). A site's number counts its element's sites in the structure's order.", "The gradients are those of the magnetic state, whose order, uneven filling of the orbitals or slight distortion can give a site a gradient or an asymmetry that the structure's symmetry forbids. Where it makes a site's atoms differ, the largest is given. An NQR line leaves out the hyperfine field of that order, which would split it."], "caution": "Some of these results are doubtful; see the notes after them.", "structure": {"cell": {"a": 8.505, "c": 12.346}, "sites": [["La", "6c", 0, 0, 0.3313], ["Ni", "6c", 0, 0, 0.0971], ["Ni", "9d", 0.5, 0, 0.5], ["Cu", "18f", 0.2858, 0, 0], ["Cu", "18h", 0.1642, 0.8358, 0.1767]], "relaxed_in": "r²SCAN", "starting_structure": "a calculated one from the Alexandria database"}, "values": {"sites": {"La": {"Vzz_1e21_V_per_m2": 1.87, "asymmetry": 0.0, "isotope": "139La", "quadrupole_coupling_size_MHz": 9.32, "highest_NQR_line_MHz": 2.0}, "Ni1": {"Vzz_1e21_V_per_m2": 2.07, "asymmetry": 0.0, "isotope": "61Ni", "quadrupole_coupling_size_MHz": 8.11, "highest_NQR_line_MHz": 4.05}, "Ni2": {"Vzz_1e21_V_per_m2": 3.08, "asymmetry": 0.43, "isotope": "61Ni", "quadrupole_coupling_size_MHz": 12.1, "highest_NQR_line_MHz": 6.21}, "Cu1": {"Vzz_1e21_V_per_m2": -4.17, "asymmetry": 0.42, "Vzz_axis": "at 20° to its shortest bond (to Ni)", "isotope": "63Cu", "quadrupole_coupling_size_MHz": 22.2, "highest_NQR_line_MHz": 11.4}, "Cu2": {"Vzz_1e21_V_per_m2": -4.35, "asymmetry": 0.85, "Vzz_axis": "at right angles to c", "isotope": "63Cu", "quadrupole_coupling_size_MHz": 23.2, "highest_NQR_line_MHz": 12.9}}}, "ground_state": {"method": "r²SCAN", "program": "our DFT code", "energy_above_hull_meV_per_atom": 27, "magnetic_order": "ferromagnetic"}, "notes_on_the_results": {"notes": ["By Löwdin's projections, Cu1's d orbitals hold 9.76 electrons, and dxy + dx²−y² − (dxz + dyz)/2 − dz² is +0.01, with z along the axis of Vzz; Cu2's d orbitals hold 9.75 electrons, and dxy + dx²−y² − (dxz + dyz)/2 − dz² is +0.01, with z along the axis of Vzz. These counts move charge from anions to cations, so they compare only between sites with like neighbours, and to about 0.03 electron. A positive imbalance makes Vzz more positive, but uneven p orbitals, which aren't counted, often outweigh it.", "The gradient at Ni1 and Ni2 is less sure than the known error says. In our repeats of gradients over 0.3 × 10²¹ V/m² that passed our other checks, our DFT code's and VASP's sizes differed by over a quarter at 17 of 48 sites of Ni and 12 of 44 of Ir, against 4% of all others.", "At La, Ni1 and Ni2, a coarser mesh of k-points may change the gradient by up to a quarter, or by 0.04 × 10²¹ V/m² where it is small.", "Where the asymmetry is near 1, Vzz's sign and axis say little.", "The remaining notes are on the crystal's structure and ground state.", "DFT often gives a metal weak moments that the real one lacks, so this one's may not be real."]}, "run_times": {"this_property": ["Our DFT code, r²SCAN single point with electric field gradients, 2 runs (19 atoms, spin-polarised): 1.8 min (400 k-points) and 3.4 min (864 k-points) on 16 vCPUs (Intel Xeon).", "Our DFT code, r²SCAN single point (19 atoms, 400 k-points, spin-polarised): 2.3 min on 16 vCPUs (Intel Xeon).", "Together these used 2.0 vCPU-hours."]}}